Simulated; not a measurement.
{"formula": "W(PO4)F", "space_group": "C2/c", "property": "refractive index and optical absorption", "method": {"name": "r²SCAN+U by independent particles, moved to HSE06's gap, without excitons, local fields, phonons or spin–orbit coupling", "program": "dft", "known_error": "We have no test on magnets, and in our tests on 54 other crystals with direct gaps over 1.2 eV, it missed the refractive index measured below the gap by 3% on average."}, "notes": ["Those differ slightly, which adds to the error of any difference between the runs, and can by itself fail a check.", "In a magnet one shift for all transitions is crude, and those within an ion's own shell, which colour many such crystals, are missing. If p, d or f levels of W form a band edge, spin–orbit coupling mixes them, which can brighten a weak or forbidden transition, though not one that parity forbids, and can shrink the spread between polarisations.", "Spin–orbit coupling, which is left out, may change the gap and this spectrum.", "The onsets share the error of HSE06's gap. In our one test on a magnet of a 4d or 5d metal HSE06's gap was about 2 eV wider than the measured one, and in 44 magnetic insulators of 3d metals it missed by 0.7 eV on average.", "The remaining notes are on the crystal's structure and ground state.", "The gap in r²SCAN+U may be too narrow, but a U on Mo or W can also open a gap in a crystal that is really a metal.", "The magnetic orders were compared without spin–orbit coupling, which is strong on W, and can change which is lowest.", "r²SCAN+U can choose the wrong magnetic order, or give one to a crystal that really has none."], "caution": "The crystal's structure or ground state is in some doubt; see the notes after the results.", "structure": {"cell": {"a": 7.1, "b": 7.883, "c": 7.542, "beta": 116.7}, "sites": [["W", "4c", 0.25, 0.25, 0], ["P", "4e", 0, 0.0899, 0.25], ["O", "8f", 0.048, 0.203, 0.1107], ["O", "8f", 0.193, 0.0203, 0.875], ["F", "4e", 0, 0.6566, 0.25]], "relaxed_in": "r²SCAN+U (U = 3 eV on W)", "starting_structure": "a calculated one from the Alexandria database"}, "values": {"refractive_index_at_long_wavelengths": 1.81, "electronic_permittivity": 3.28, "refractive_index_at_589_nm": 1.9, "refractive_index_at_589_nm_by_polarisation": {"at 50° from a": 1.8, "along b": 1.94, "at 23° from c": 1.95}, "birefringence_at_long_wavelengths": 0.111, "birefringence_at_589_nm": 0.148, "abbe_number": null, "onset_of_direct_absorption_at_1_per_μm_eV": 2.2, "onset_above_band_gap_eV": 0.17, "onset_of_direct_absorption_at_10_per_μm_eV": 4.06, "direct_absorption_at_589_nm_per_μm": 0.049, "efficiency_of_an_ideal_solar_cell_0.5_μm_thick_by_direct_absorption_percent": 6.5}, "ground_state": {"method": "r²SCAN+U", "program": "dft", "energy_above_hull_meV_per_atom": 0, "magnetic_order": "antiferromagnetic"}, "notes_on_the_results": {"notes": ["Every transition is moved down by 0.26 eV, which makes the least direct gap 2.09 eV, as in HSE06. The band gap in HSE06 is 2.03 eV, and without phonons nothing is absorbed between the two.", "The transition across r²SCAN+U's least direct gap is forbidden or nearly so: its Kane energy 2|p|²/m is under 0.01 eV. The first transition at that point whose mean Kane energy is 1 eV or more lies 1.99 eV higher.", "Some polarisation reaches 1 per μm at 2.18 eV, and each has done so by 3.49 eV. But they don't all reach it at once until 3.95 eV.", "Up to 9 eV, the mean ε₂, smoothed, has 5 peaks, of which the lowest in energy and the most prominent are 0.28 at 2.3 eV, 2.7 at 4.3 eV, 2.2 at 5.6 eV and 1.5 at 7.7 eV.", "Light of 589 nm lies above the direct gap, so the index there is the real part of a complex one, which we haven't tested and which can change fast with the wavelength. The mean index doesn't rise from 656 nm to 486, where it is 1.86 and 1.85, so it has no Abbe number.", "Sunlight (AM1.5G) offers 13.9 mA/cm² above the band gap of 2.03 eV, of which a film 500 nm thick on a mirror, with no reflection at its front, absorbs 4.2 by direct transitions. With only the radiative loss of a perfect absorber with that gap, a film's efficiency would be 6.5%.", "The remaining notes are on the crystal's structure and ground state.", "The crystal's relaxation began in space group P-1 with 14 atoms in the primitive cell, and ended within 0.03 Å of the higher symmetry of space group C2/c.", "In rougher runs, whose k-points may differ, another magnetic order has nearly the lowest one's energy, and a gap in r²SCAN+U that is about 0.3 eV narrower."]}, "run_times": {"this_property": ["HSE06 single point with band energies (28 atoms, 3×3×3 k-mesh, bands at 7 k-points, spin-polarised): 86 s on 16 vCPUs (AMD EPYC).", "PBEsol+U single point, 2 runs (28 atoms, 8 k-points, spin-polarised): 16 s each on 4 vCPUs (AMD EPYC).", "PBEsol+U search for the lowest filling of the orbitals (28 atoms, 8 k-points, spin-polarised, light settings): 1.7 min on 4 vCPUs (AMD EPYC).", "HSE06 single point with band energies (28 atoms, 3×3×3 k-mesh, bands at 7 k-points, spin-polarised): 13 min on 16 vCPUs (AMD EPYC).", "r²SCAN+U single point with independent-particle optics, 2 runs (28 atoms, 120 k-points, spin-polarised): 67 s (1 k-point for the optics, 60 empty bands) and 36 min (102 empty bands) on 16 vCPUs (AMD EPYC).", "Together these used 14 vCPU-hours."]}}